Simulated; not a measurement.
{"material": "amorphous Si₅₃N₃₀H₁₇ at 2.178 g/cm³", "nominal_atomic_percent": {"H": 17.0, "N": 30.0, "Si": 53.0}, "how_its_cells_were_made": "Learned potentials (NEPs) cooled 6 melts of about 114 atoms (starting temperature 3100 to 3700 K) at 6.8 to 110 K/ps, at the stated density. Of several coolings of each, the amorphous one of lowest energy was annealed by the learned potential PET-MAD. The amorphous ones were 6 from NEP89. VASP, in r²SCAN+rVV10 without spin, then relaxed each glass's atoms at 0 K. Springs hindered gas molecules from forming while it was hot. The density is an input. So fast a quench leaves far more dangling bonds than a real film has, and the composition may really crystallise or unmix.", "cell": "Number 6 of 6. One cell's values scatter about the glass's.", "atoms_in_the_cell": {"H": 20, "N": 34, "Si": 61}, "structure": {"method": "A learned potential's quench, last relaxed in r²SCAN+rVV10 by our DFT code.", "cubic_cell_side_angstrom": 11.899, "positions_angstrom": {"H": [[2.56, 3.92, 3.98], [7.88, 4.42, 2.6], [1.72, 11.22, 2.39], [8.23, 6.75, 2.75], [6.55, 8.01, 1.83], [5.46, 4.97, 3.7], [5.86, 7.99, 11.59], [6.75, 6.68, 6.44], [5.97, 2.53, 6.25], [2.42, 8.8, 1.01], [9.42, 8.26, 3.11], [3.85, 7.72, 8.66], [3.07, 9.35, 10.21], [5.56, 8.82, 6.68], [2.55, 11.46, 10.75], [8.6, 2.46, 2.55], [6.75, 3.96, 5.28], [5.39, 2.05, 4.08], [1.01, 10.55, 10.9], [8.87, 0.1, 11.4]], "N": [[0.14, 3.0, 3.44], [10.43, 5.29, 2.47], [9.05, 0.22, 8.98], [3.94, 1.11, 6.64], [10.81, 9.96, 0.53], [10.67, 10.37, 3.72], [6.49, 5.64, 8.78], [5.84, 9.04, 5.72], [1.3, 5.47, 2.58], [6.62, 10.51, 9.44], [11.03, 8.16, 10.2], [9.49, 6.94, 0.18], [7.73, 8.19, 8.47], [6.18, 7.73, 10.65], [6.51, 11.12, 0.14], [0.08, 5.89, 0.08], [9.38, 8.23, 5.7], [1.85, 7.0, 10.26], [2.05, 1.85, 5.26], [8.05, 10.39, 6.98], [2.36, 1.89, 2.29], [9.11, 6.33, 7.47], [7.97, 10.21, 4.26], [8.51, 9.39, 11.09], [8.71, 10.93, 1.81], [8.89, 5.3, 4.86], [6.61, 0.84, 7.97], [6.12, 11.88, 5.45], [9.59, 4.4, 11.74], [11.44, 5.55, 9.22], [3.98, 11.71, 1.12], [3.72, 0.04, 3.92], [11.08, 0.62, 1.97], [6.27, 11.87, 2.73]], "Si": [[6.43, 1.92, 9.38], [5.36, 0.57, 4.02], [2.61, 8.26, 9.3], [8.81, 1.85, 3.91], [1.1, 8.7, 7.58], [11.73, 11.4, 4.71], [10.69, 11.48, 9.07], [11.84, 5.34, 5.75], [9.38, 9.22, 4.23], [11.82, 4.77, 3.43], [7.4, 6.66, 7.76], [8.8, 5.45, 3.14], [5.87, 11.68, 10.52], [9.12, 3.4, 7.65], [4.41, 4.55, 10.69], [1.64, 2.61, 0.79], [11.09, 1.53, 3.5], [8.79, 1.93, 9.41], [2.91, 2.58, 6.66], [11.57, 1.33, 0.43], [6.95, 10.36, 5.63], [7.22, 8.94, 9.94], [3.19, 2.45, 10.88], [7.9, 11.57, 3.18], [2.9, 0.32, 5.45], [3.74, 4.87, 6.55], [8.21, 10.85, 0.15], [1.86, 2.44, 8.82], [3.42, 7.71, 1.27], [2.94, 6.21, 11.41], [3.74, 0.22, 11.32], [4.87, 8.18, 4.55], [9.74, 6.46, 5.88], [8.2, 3.76, 5.46], [2.58, 6.56, 3.12], [2.51, 8.2, 4.79], [5.3, 8.72, 2.26], [9.72, 5.41, 8.81], [10.45, 5.62, 0.77], [9.97, 8.57, 11.54], [11.33, 3.21, 7.06], [11.88, 3.8, 9.24], [6.44, 5.99, 10.52], [10.3, 2.95, 10.96], [1.41, 5.06, 0.86], [11.59, 11.11, 11.24], [2.89, 0.24, 2.4], [5.26, 4.39, 8.53], [8.73, 5.73, 10.95], [7.62, 11.4, 8.31], [1.84, 6.61, 6.47], [1.83, 2.67, 3.76], [0.19, 0.92, 7.56], [8.95, 8.89, 7.35], [10.42, 10.88, 2.0], [5.49, 10.97, 1.51], [1.58, 10.21, 5.75], [4.49, 5.82, 4.46], [10.94, 9.11, 8.66], [0.15, 6.69, 10.39], [5.67, 1.14, 6.63]]}}, "density": {"method": "It's an input.", "g_per_cm3": 2.18}, "pressure": {"method": "The static pressure at that density, in r²SCAN+rVV10 by our DFT code.", "known_error": "It was within 1.5 GPa of VASP's in 19 films. It depends on the quench, and isn't a prediction of a deposited film's stress.", "gpa": -2.8}, "thermal_conductivity": {"method": "Calculated by the harmonic theory of Allen and Feldman, in r²SCAN+rVV10 without spin, by our plane-wave PAW DFT code. That relaxed the cell's atoms again at its volume, to 0.003 eV/Å, and found its force constants by perturbation theory, at 500 eV and the k-point (¼, ¼, ¼). They were interpolated to 4×4×4 wavevectors, with the long-ranged forces of the Born charges. A mode's diffusivity sums its couplings to the others by the heat flux, and we gave that sum's delta function a Gaussian's standard deviation of 1.3 meV, which is four spacings of the lower half of the modes. The modes have Bose–Einstein statistics, and the structure is frozen at every temperature. Anharmonicity, the long free paths of sound waves, any electrons' heat and a film's interfaces are left out.", "known_error": "It failed its check, and can read far too low. For 17 films of silicon nitride, silicon and carbon at room temperature, it gave a median 0.7 of the measured value, and 0.4 to 1.0 for eight in ten. It told them apart no better than one constant does. Hydrogenated silicon came out at a third of the measured value, and a bulk diamond-like carbon at under a tenth. Three carbon films read 0.8 to 1.5 at room temperature, and 0.4 to 0.9 at 100 K.", "cautions": ["Some of these results are doubtful; see the notes after them."], "at_300_k_w_per_m_k": 0.73, "along_x_y_and_z_at_300_k_w_per_m_k": [0.62, 0.74, 0.828], "by_temperature_w_per_m_k": {"100 K": 0.367, "150 K": 0.518, "200 K": 0.616, "250 K": 0.683, "300 K": 0.73, "400 K": 0.788, "500 K": 0.822, "600 K": 0.842}, "notes_on_the_results": {"cautions": ["In this cell, halving or doubling the Gaussian changes the value at 100 K by 11%."]}}, "dielectric_response": {"method": "Perturbation theory in r²SCAN+rVV10 by our DFT code, on a shifted 2×2×2 mesh, with the ions' part from the harmonic modes at Γ. One soft mode can dominate that part in a cell.", "known_error": "These weren't checked against measurements, and defect levels in a quenched cell's gap can inflate them. In 16 cells the electronic constant was a median 7% above that of a method in VASP, and the static one 11%.", "electronic_dielectric_constant": 6.97, "static_dielectric_constant": 9.76, "mean_born_charges_e": {"H": -0.42, "N": -2.84, "Si": 1.72}}, "run_times": ["r²SCAN+rVV10 relaxation, perturbation theory with a field and Allen–Feldman sums in our DFT code (115 atoms): 931 s on 16 vCPUs (AMD EPYC)."]}